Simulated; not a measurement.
{"formula": "ZnBe3Se4", "space_group": "P-43m", "property": "self-trapping of a carrier as a small polaron", "of": {"carrier": "hole"}, "method": {"name": "r²SCAN supercell at one k-point, searched from several distortions in PBEsol, with the carrier's self-interaction avoided by taking its energy from an orbital of the distorted, neutral cell and its forces from a run with a twentieth of it", "program": "VASP 6.6.1, with our DFT code for the permittivities", "known_error": "In 34 cases in oxides and halides, of which only three were free holes, it agreed with measurement on whether a carrier traps itself."}, "notes": ["The supercell has 64 atoms, and its images lie 10.6 Å apart. In that cell, at one mean-value k-point, away from Γ, VASP relaxed three starting distortions with PBEsol, in which none bound the hole, and then the likeliest of them with r²SCAN. In r²SCAN, at that k-point, the undistorted cell's highest filled orbital is 86% on Se and 9% on Zn, counting only what lies within spheres about the atoms.", "A starting distortion around a single atom was calculated for Se, and for no other element.", "The remaining notes are on the crystal's structure and ground state.", "The gap in r²SCAN is typically 20 to 30% too narrow, by our tests."], "values": {"trapping_energy_eV": 0.0}, "structure": {"cell": {"a": 5.293}, "sites": [["Zn", "1a", 0, 0, 0], ["Be", "3c", 0, 0.5, 0.5], ["Se", "4e", 0.2618, 0.2618, 0.2618]], "relaxed_in": "r²SCAN", "starting_structure": "a calculated one, made by putting other elements into a structure from the Materials Project or the Crystallography Open Database and relaxing it with the learned potential PET-OMat"}, "ground_state": {"method": "r²SCAN", "program": "our DFT code", "energy_above_hull_meV_per_atom": 25, "magnetic_order": "none"}, "notes_on_the_results": {"notes": ["No self-trapped hole was found. From the likeliest starting structure it spread too far to count as localised in both functionals, even when the forces that it exerts on the atoms were artificially increased. So the trapping energy is given as 0. A large polaron, wider than the cell, isn't ruled out."]}, "run_times": {"this_property": ["Our DFT code, r²SCAN single point (8 atoms, 54 k-points): 6 s on 4 vCPUs (AMD EPYC).", "Our DFT code, r²SCAN DFPT Γ-point phonons, permittivity and Born charges with their ground state (8 atoms, 54 k-points, further k-points of its own for the field's response): 44 s on 4 vCPUs (AMD EPYC)."]}}